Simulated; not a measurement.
{"formula": "C30H32N4O2S2", "space_group": "P-1", "property": "relaxed structure and formation energy", "method": {"name": "r²SCAN+rVV10", "program": "dft", "known_error": "On molecular and organic crystals with hydrogen in our tests, none with a Hubbard U, it put 14 formation energies 0.1 eV per atom below their measured enthalpies, and made volumes 5% too small, on average. Its competing phases and elements may have used any of our builds. Put on one zero, their energies agreed within 0.13 meV per atom in nine of ten, but about one magnetic run in fifty ended in another state."}, "notes": ["The hull is built from a list of measured and predicted phases of these elements, in the same method. Most of those were relaxed by a learned potential and then loosely by DFT, which in a few left the potential's cell as it was.", "The formation energy leaves out zero-point energy, which matters with so much hydrogen, and in our tests those of compounds rich in N–H bonds lay 0.06 to 0.19 eV per atom below their measured enthalpies.", "The cohesive energy is relative to free atoms, and not to free molecules.", "An organic compound can lie far above the hull and still keep, since its bonds change only over high barriers.", "The groups are judged by their atoms' distances, and leave out bonds to metals.", "A label such as C1 counts that element's sites, in the structure's order.", "The formation energy is relative to graphite, H₂ molecules, O₂ molecules, N₂ molecules and orthorhombic S₈.", "Our list of phases has no other structure of this formula, so none was compared.", "In a crystal of molecules, the gap in r²SCAN+rVV10 was typically 35 to 45% narrower than by G₀W₀ in our tests."], "structure": {"cell": {"a": 7.732, "b": 9.207, "c": 9.783, "alpha": 97.84, "beta": 109.85, "gamma": 92.14}, "sites": [["C", "2i", 0.0615, 0.2487, 0.1969], ["C", "2i", 0.0743, 0.999, 0.0608], ["C", "2i", 0.1263, 0.3474, 0.3268], ["C", "2i", 0.1342, 0.1117, 0.1906], ["C", "2i", 0.1699, 0.3047, 0.8014], ["C", "2i", 0.2016, 0.4363, 0.919], ["C", "2i", 0.2127, 0.8337, 0.5424], ["C", "2i", 0.2315, 0.9445, 0.6594], ["C", "2i", 0.2707, 0.0844, 0.3187], ["C", "2i", 0.2882, 0.7016, 0.5674], ["C", "2i", 0.3256, 0.9204, 0.8019], ["C", "2i", 0.3265, 0.1904, 0.4438], ["C", "2i", 0.3845, 0.6775, 0.7107], ["C", "2i", 0.4012, 0.788, 0.8291], ["C", "2i", 0.4057, 0.5038, 0.169], ["H", "2i", 0.0439, 0.7216, 0.8982], ["H", "2i", 0.076, 0.3291, 0.6971], ["H", "2i", 0.0708, 0.4537, 0.3331], ["H", "2i", 0.0774, 0.456, 0.9452], ["H", "2i", 0.1084, 0.2093, 0.8293], ["H", "2i", 0.1577, 0.9059, 0.0668], ["H", "2i", 0.1427, 0.8513, 0.4304], ["H", "2i", 0.1737, 0.048, 0.6389], ["H", "2i", 0.2495, 0.5366, 0.8897], ["H", "2i", 0.2991, 0.2775, 0.7862], ["H", "2i", 0.281, 0.6186, 0.4752], ["H", "2i", 0.3343, 0.9813, 0.32], ["H", "2i", 0.3396, 1.0052, 0.8946], ["H", "2i", 0.4022, 0.4623, 0.6273], ["H", "2i", 0.4328, 0.1718, 0.5441], ["H", "2i", 0.4705, 0.7715, 0.9411], ["O", "2i", 0.3441, 0.4036, 0.0485], ["N", "2i", 0.2579, 0.3214, 0.4496], ["N", "2i", 0.4578, 0.5397, 0.7212], ["S", "2i", 0.3239, 0.6687, 0.1864]], "relaxed_in": "r²SCAN+rVV10", "before_relaxation": {"source": "a measured one from the Crystallography Open Database", "space_group": "P-1", "cell": {"a": 8.016, "b": 9.341, "c": 9.916, "alpha": 98.32, "beta": 110.77, "gamma": 91.31}, "sites": [["C", "2i", 0.0624, 0.2458, 0.1979], ["C", "2i", 0.0717, 0.9984, 0.0603], ["C", "2i", 0.1283, 0.3441, 0.3262], ["C", "2i", 0.1339, 0.111, 0.1905], ["C", "2i", 0.1686, 0.304, 0.8085], ["C", "2i", 0.2021, 0.436, 0.9244], ["C", "2i", 0.2188, 0.8304, 0.545], ["C", "2i", 0.2356, 0.9382, 0.6613], ["C", "2i", 0.2697, 0.0849, 0.3162], ["C", "2i", 0.293, 0.6992, 0.5684], ["C", "2i", 0.3265, 0.9136, 0.8024], ["C", "2i", 0.3266, 0.1897, 0.4406], ["C", "2i", 0.3852, 0.6748, 0.7104], ["C", "2i", 0.4003, 0.7823, 0.8282], ["C", "2i", 0.4083, 0.506, 0.1709], ["H", "2i", 0.0307, 0.7306, 0.8846], ["H", "2i", 0.0727, 0.3198, 0.719], ["H", "2i", 0.0776, 0.4349, 0.3286], ["H", "2i", 0.0927, 0.4545, 0.9466], ["H", "2i", 0.1332, 0.2193, 0.843], ["H", "2i", 0.1391, 0.9159, 0.0617], ["H", "2i", 0.1557, 0.8462, 0.448], ["H", "2i", 0.1856, 0.0281, 0.6447], ["H", "2i", 0.2382, 0.5227, 0.8913], ["H", "2i", 0.2782, 0.287, 0.7882], ["H", "2i", 0.2809, 0.626, 0.4876], ["H", "2i", 0.3234, 0.9953, 0.3168], ["H", "2i", 0.3386, 0.9874, 0.8828], ["H", "2i", 0.4032, 0.4691, 0.6452], ["H", "2i", 0.4181, 0.1684, 0.5254], ["H", "2i", 0.4607, 0.766, 0.9255], ["O", "2i", 0.3448, 0.4045, 0.0523], ["N", "2i", 0.2596, 0.3198, 0.4481], ["N", "2i", 0.4564, 0.537, 0.7213], ["S", "2i", 0.331, 0.6693, 0.1864]]}}, "values": {"formation_energy_eV_per_atom": -0.081, "energy_above_hull_meV_per_atom": 184, "cohesive_energy_eV_per_atom": 4.9, "band_gap_eV": 2.36, "gap_is_direct": true, "least_direct_gap_eV": 2.36, "density_g_per_cm3": 1.4, "volume_Å3_per_atom": 9.23, "magnetic_order": "none", "covalent_groups_of_non_metals_per_formula_unit": {"C12H10N2": 1, "C9H11NOS": 2}, "dimensions_of_bonding": 0, "is_polar": false, "nearest_neighbours_Å": {"H–N": 1.03, "C–H": 1.08, "C–O": 1.33, "C–N": 1.34, "C–C": 1.35, "C–S": 1.68}, "neighbours": {"C1, C2, C7, C8, C9, C10, C11 and C14": "1 H at 1.08 to 1.09 Å and 2 C at 1.35 to 1.45 Å (C–C–C 119 to 125°)", "C3 and C12": "1 H at 1.09 Å, 1 N at 1.34 Å and 1 C at 1.38 to 1.39 Å (N–C–C 123 to 124°)", "C4": "3 C (2 at 1.40 and 1 at 1.45 Å)", "C5": "3 H at 1.09 Å and 1 C at 1.50 Å", "C6": "2 H at 1.09 Å (109° apart), 1 O at 1.45 Å and 1 C at 1.50 Å (O–C–C 107°)", "C13": "2 C at 1.40 Å and 1 N at 1.41 Å", "C15": "1 O at 1.33 Å, 1 N at 1.34 Å (O–C–N 113°) and 1 S at 1.68 Å", "H1, H2, H3, H4, H5, H6, H7, H8, H9, H10, H11, H12, H13, H15 and H16": "1 C at 1.08 to 1.09 Å", "H14": "1 N at 1.03 Å, facing 1 N at 1.98 Å (N–H···N 171°)", "O": "2 C at 1.33 and 1.45 Å (120° apart)", "N1": "2 C at 1.34 Å (117° apart)", "N2": "1 H at 1.03 Å and 2 C at 1.34 and 1.41 Å (C–N–C 130°)", "S": "1 C at 1.68 Å"}, "lowest_mixture_of_other_formulas": [{"formula": "C", "share_of_atoms": 0.386}, {"formula": "(NH4)2S", "space_group": "Fm-3m", "share_of_atoms": 0.314, "formation_energy_eV_per_atom": -0.377, "structure_is_from": "OQMD"}, {"formula": "CH4", "space_group": "I-43m", "share_of_atoms": 0.214, "formation_energy_eV_per_atom": -0.258, "structure_is_from": "the Materials Project"}, {"formula": "H2O", "space_group": "R-3", "share_of_atoms": 0.086, "formation_energy_eV_per_atom": -1.067, "structure_is_from": "the Materials Project"}], "energy_above_that_mixture_meV_per_atom": 184}, "measured": ["Measured at 120 K: a = 8.016 Å, b = 9.341 Å, c = 9.916 Å, α = 98.32°, β = 110.77° and γ = 91.31° (Ellis et al., CrystEngComm, 2009; COD 7200824). The relaxed volume is 5.6% smaller. In the measured cell, the relaxed fractional coordinates put every atom but H within 0.08 Å of its measured place, and every H within 0.26 Å. A measured place of H is often rough, above all where it was found with X-rays, which hardly see H and put it too near the atom that it is bonded to."], "notes_on_the_results": {"notes": ["DFT reaches this structure both by itself and after a learned potential has taken the relaxation's first steps. No distortion of lower symmetry was looked for, except any that an order of spins or orbitals brings, so the crystal may be unstable against one.", "Its volume ends 6% smaller than in the measured structure from which it began. The calculation leaves out thermal and zero-point expansion.", "The strongest bonds, judged by their lengths, form separate C₁₂H₁₀N₂ and C₉H₁₁ONS groups, and the shortest contact between those is H–N at 1.98 Å. Between atoms other than H it is N–N at 3.00 Å.", "No moments survive from a start with parallel spins.", "The band gap is direct, at the zone-boundary point k = (0.5, −0.5, 0). Here k is in the reciprocal axes of the conventional cell."]}, "run_times": {"relaxation_and_ground_state": ["The learned potential PET-MAD, first guess at the structure, which DFT may not use (70 atoms): 73 s on 4 vCPUs (AMD EPYC).", "r²SCAN+rVV10 single point, 2 runs (70 atoms, 18 k-points, spin-polarised): 25 to 43 s each on 16 vCPUs (Intel Xeon).", "r²SCAN+rVV10 relaxation, 5 runs (70 atoms): from 19 s (12 k-points, 12 steps) to 90 s (18 k-points, 15 steps) on 16 vCPUs, summing to 3.1 min.", "r²SCAN+rVV10 single point with band energies, 3 runs (70 atoms, 18 k-points): from 27 s (bands at 32 k-points) to 38 s (bands at 78 k-points) on 16 vCPUs (Intel Xeon), summing to 1.7 min.", "Together these used 1.7 vCPU-hours."]}}